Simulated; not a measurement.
{"formula": "TiCl4", "space_group": "P2_1/c", "property": "phonon spectrum", "method": {"name": "harmonic phonons by finite displacements in r²SCAN+rVV10", "program": "The DFT code for the forces and phonopy 4.13 for the interpolation, with our own scripts for the force constants and sums", "known_error": "In our tests of r²SCAN on insulators without moments, the highest optical frequency at Γ, without any longitudinal shift, was typically 1.3% from the measured one (91 crystals) and the entropy at 298 K 1.2% (62), with nine in ten within about 6 and 4%, but one soft polar mode was 30% too low."}, "notes": ["The force constants are from frozen waves at 8 distinct wavevectors, on a superlattice that is at least 12 Å across.", "The LO–TO splitting is from Born charges and ε∞ found by perturbation theory with r²SCAN.", "The optical frequencies at Γ are without the shift of the longitudinal modes.", "The sums over the modes are given whether or not the crystal survives to each temperature, and leave out anharmonicity and thermal expansion.", "The low modes, which move whole molecules or free atoms against one another, weren't tested against measurement.", "An instability between the calculated wavevectors could be missed, as could a weak one to a uniform strain.", "The Debye temperature is that of a Debye spectrum with the same mean frequency, and can lie far from the usual one, which rests on the sound waves.", "The dispersion's lines are in the reciprocal axes of the conventional cell, and run from Γ up to the wave that doubles the primitive cell. A point with * is interpolated, which is least sure for the lowest branches, and can make a real mode imaginary. At ζ = 0 the longitudinal modes have their shift for that direction.", "Wavevectors q are in the reciprocal axes of the conventional cell.", "The remaining notes are on the crystal's structure and ground state.", "A real form can lie above another if it is made at high pressure or temperature. DFT can also misrank two forms, as r²SCAN puts rutile above anatase, and hcp Co above bcc.", "In a crystal of molecules, the gap in r²SCAN+rVV10 was typically 35 to 45% narrower than by G₀W₀ in our tests."], "caution": "Some of these results are doubtful; see the notes after them.", "structure": {"cell": {"a": 9.558, "b": 6.406, "c": 9.577, "beta": 102.05}, "sites": [["Ti", "4e", 0.25, 0.0786, 0.3698], ["Cl", "4e", 0.0676, 0.0767, 0.1911], ["Cl", "4e", 0.1916, 0.581, 0.0495], ["Cl", "4e", 0.311, 0.1009, 0.9274], ["Cl", "4e", 0.427, 0.5832, 0.8065]], "relaxed_in": "r²SCAN+rVV10", "starting_structure": "a measured one from the Crystallography Open Database"}, "values": {"has_imaginary_modes": false, "highest_frequency_cm-1": 519, "optical_frequencies_at_gamma_cm-1": [42, 43, 44, 45, 46, 49, 50, 54, 56, 58, 59, 60, 61, 62, 64, 64, 66, 69, 71, 74, 75, 118, 120, 120, 123, 124, 124, 126, 127, 130, 131, 132, 134, 135, 135, 138, 138, 138, 139, 140, 144, 383, 384, 384, 384, 476, 478, 483, 486, 487, 487, 487, 490, 495, 502, 505, 509], "highest_longitudinal_frequency_at_gamma_cm-1": 519, "frequencies_at_zone_boundary_cm-1": {"q = (1/2, 0, 0)": [25, 26, 28, 30, 39, 43, 44, 45, 46, 48, 53, 54, 56, 57, 57, 60, 66, 67, 68, 68, 68, 71, 72, 74, 116, 119, 122, 122, 123, 123, 127, 128, 129, 131, 134, 135, 136, 137, 137, 138, 138, 139, 140, 143, 383, 384, 384, 385, 481, 482, 484, 484, 485, 487, 490, 494, 499, 511, 511, 512], "q = (0, 0, 1/2)": [26, 26, 29, 29, 42, 42, 45, 45, 50, 50, 53, 53, 57, 57, 60, 60, 62, 62, 65, 65, 69, 69, 75, 75, 119, 119, 122, 122, 123, 123, 126, 126, 130, 130, 134, 134, 136, 136, 138, 138, 139, 139, 142, 142, 383, 383, 384, 384, 480, 480, 485, 485, 487, 487, 491, 491, 503, 503, 514, 514], "q = (1/2, 0, 1/2)": [32, 32, 33, 33, 39, 39, 41, 41, 50, 50, 56, 56, 56, 56, 60, 60, 61, 61, 66, 66, 69, 69, 72, 72, 119, 119, 122, 122, 123, 123, 126, 126, 129, 129, 133, 133, 136, 136, 138, 138, 139, 139, 143, 143, 384, 384, 384, 384, 480, 480, 486, 486, 486, 486, 490, 490, 505, 505, 512, 512], "q = (0, 1/2, 0)": [35, 35, 36, 36, 46, 46, 49, 49, 52, 52, 54, 54, 57, 57, 61, 61, 62, 62, 65, 65, 67, 67, 72, 72, 119, 119, 121, 121, 125, 125, 128, 128, 129, 129, 132, 132, 135, 135, 136, 136, 138, 138, 142, 142, 383, 383, 384, 384, 480, 480, 484, 484, 493, 493, 497, 497, 498, 498, 513, 513], "q = (0, 1/2, 1/2)": [35, 35, 41, 41, 42, 42, 47, 47, 49, 49, 55, 55, 58, 58, 59, 59, 61, 61, 65, 65, 72, 72, 74, 74, 117, 117, 119, 119, 124, 124, 126, 126, 130, 130, 132, 132, 135, 135, 137, 137, 140, 140, 141, 141, 383, 383, 384, 384, 485, 485, 485, 485, 487, 487, 491, 491, 502, 502, 516, 516], "q = (1/2, 1/2, 0)": [38, 38, 40, 40, 43, 43, 46, 46, 50, 50, 57, 57, 59, 59, 61, 61, 63, 63, 65, 65, 67, 67, 70, 70, 118, 118, 121, 121, 123, 123, 127, 127, 130, 130, 132, 132, 135, 135, 137, 137, 138, 138, 142, 142, 383, 383, 384, 384, 482, 482, 487, 487, 488, 488, 496, 496, 500, 500, 514, 514], "q = (1/2, 1/2, 1/2)": [39, 39, 42, 42, 45, 45, 46, 46, 50, 50, 51, 51, 55, 55, 59, 59, 64, 64, 66, 66, 71, 71, 72, 72, 117, 117, 121, 121, 122, 122, 125, 125, 130, 130, 133, 133, 135, 135, 138, 138, 139, 139, 142, 142, 383, 383, 384, 384, 480, 480, 481, 481, 492, 492, 493, 493, 506, 506, 512, 512]}, "dispersion_cm-1": {"(ζ, 0, 0)": {"ζ = 0": [0, 0, 0, 42, 43, 43, 45, 46, 49, 50, 54, 56, 58, 59, 60, 61, 62, 64, 64, 66, 69, 71, 74, 75, 118, 119, 120, 123, 124, 124, 127, 127, 130, 131, 132, 134, 135, 136, 138, 138, 138, 139, 140, 144, 383, 384, 384, 384, 478, 483, 486, 487, 487, 487, 490, 495, 502, 505, 509, 513], "ζ = 1/4*": [14, 14, 23, 37, 39, 42, 45, 46, 47, 51, 54, 56, 57, 58, 58, 61, 63, 64, 64, 68, 71, 71, 73, 74, 117, 119, 121, 123, 123, 124, 127, 128, 129, 132, 132, 135, 136, 136, 136, 138, 138, 139, 142, 142, 383, 384, 384, 384, 479, 483, 484, 486, 487, 488, 489, 495, 500, 509, 510, 512], "ζ = 1/2": [25, 26, 28, 30, 39, 43, 44, 45, 46, 48, 53, 54, 56, 57, 57, 60, 66, 67, 68, 68, 68, 71, 72, 74, 116, 119, 122, 122, 123, 123, 127, 128, 129, 131, 134, 135, 136, 137, 137, 138, 138, 139, 140, 143, 383, 384, 384, 385, 481, 482, 484, 484, 485, 487, 490, 494, 499, 511, 511, 512]}, "(0, ζ, 0)": {"ζ = 0": [0, 0, 0, 42, 43, 44, 45, 46, 49, 50, 54, 56, 58, 59, 60, 61, 62, 64, 64, 66, 69, 71, 74, 75, 118, 119, 120, 123, 124, 124, 126, 127, 130, 131, 132, 135, 135, 135, 138, 138, 138, 139, 140, 144, 383, 384, 384, 384, 476, 478, 483, 486, 487, 487, 490, 495, 502, 505, 509, 519], "ζ = 1/4*": [19, 21, 32, 41, 44, 46, 46, 48, 50, 53, 55, 56, 57, 57, 59, 59, 60, 64, 65, 66, 67, 71, 72, 73, 119, 119, 120, 121, 124, 126, 127, 127, 129, 129, 132, 134, 134, 135, 137, 137, 138, 138, 141, 143, 383, 384, 384, 384, 477, 480, 483, 487, 488, 491, 491, 499, 502, 504, 505, 518], "ζ = 1/2": [35, 35, 36, 36, 46, 46, 49, 49, 52, 52, 54, 54, 57, 57, 61, 61, 62, 62, 65, 65, 67, 67, 72, 72, 119, 119, 121, 121, 125, 125, 128, 128, 129, 129, 132, 132, 135, 135, 136, 136, 138, 138, 142, 142, 383, 383, 384, 384, 480, 480, 484, 484, 493, 493, 497, 497, 498, 498, 513, 513]}, "(0, 0, ζ)": {"ζ = 0": [0, 0, 0, 42, 43, 43, 45, 46, 49, 50, 54, 56, 58, 59, 60, 61, 62, 64, 64, 66, 69, 71, 74, 75, 118, 119, 120, 123, 124, 124, 127, 127, 130, 132, 132, 134, 135, 136, 138, 138, 138, 139, 140, 144, 383, 384, 384, 384, 477, 478, 484, 486, 487, 487, 490, 495, 502, 505, 509, 518], "ζ = 1/4*": [12, 14, 23, 38, 40, 43, 44, 46, 50, 51, 54, 56, 57, 58, 59, 61, 62, 63, 64, 65, 68, 71, 74, 76, 118, 119, 121, 123, 123, 124, 127, 127, 130, 131, 133, 135, 135, 135, 137, 138, 139, 139, 140, 143, 383, 384, 384, 384, 478, 481, 483, 484, 486, 488, 491, 494, 500, 507, 510, 517], "ζ = 1/2": [26, 26, 29, 29, 42, 42, 45, 45, 50, 50, 53, 53, 57, 57, 60, 60, 62, 62, 65, 65, 69, 69, 75, 75, 119, 119, 122, 122, 123, 123, 126, 126, 130, 130, 134, 134, 136, 136, 138, 138, 139, 139, 142, 142, 383, 383, 384, 384, 480, 480, 485, 485, 487, 487, 491, 491, 503, 503, 514, 514]}}, "density_of_states": {"bin_width_cm-1": 40, "percent_of_modes": [7, 33, 4, 30, 0, 0, 0, 0, 0, 7, 0, 1, 19]}, "mean_frequency_cm-1": 189, "mean_frequency_by_element_cm-1": {"Ti": 303, "Cl": 161}, "debye_temperature_of_the_mean_frequency_K": 363, "widest_gap_cm-1": 239, "branch_groups": [{"branches": 24, "range_cm-1": [0, 76], "kinetic_energy_percent": {"Cl": 86, "Ti": 14}}, {"branches": 20, "range_cm-1": [116, 144], "kinetic_energy_percent": {"Cl": 89, "Ti": 11}}, {"branches": 4, "range_cm-1": [383, 385], "kinetic_energy_percent": {"Cl": 100}}, {"branches": 12, "range_cm-1": [476, 519], "kinetic_energy_percent": {"Ti": 54, "Cl": 46}}], "zero_point_energy_meV_per_atom": 35.2, "vibrational_free_energy_meV_per_atom": {"50 K": 34, "100 K": 27, "200 K": 2, "298 K": -34, "600 K": -183, "1000 K": -440}, "vibrational_entropy_J_per_K_mol_atoms": {"50 K": 8.0, "100 K": 17.5, "200 K": 30.2, "298 K": 38.7, "600 K": 55.1, "1000 K": 67.6}, "isochoric_heat_capacity_J_per_K_mol_atoms": {"50 K": 11.0, "100 K": 16.1, "200 K": 20.4, "298 K": 22.4, "600 K": 24.2, "1000 K": 24.7}, "isochoric_specific_heat_at_298_K_J_per_g_K": 0.59, "mean_on_site_force_constant_N_per_m": {"Ti": 381, "Cl": 101}, "rms_displacement_along_one_axis_at_298_K_Å": {"Ti": 0.173, "Cl": 0.215}, "rms_displacement_along_one_axis_at_0_K_Å": {"Ti": 0.056, "Cl": 0.075}, "rms_displacement_by_axis_at_298_K_Å": {"Ti": {"a": 0.174, "b": 0.169, "c": 0.175}, "Cl": {"a": 0.217, "b": 0.214, "c": 0.216}}}, "ground_state": {"method": "r²SCAN+rVV10", "program": "dft", "energy_above_hull_meV_per_atom": 12, "magnetic_order": "none"}, "notes_on_the_results": {"notes": ["The zone's boundary is listed only where a wave doubles the cell. The softest mode there has 76% of its kinetic energy on Cl and 24% on Ti, and moves the atoms mostly along c. Cl moves furthest.", "The displacements are rough, since they rest on long waves that slide layers, chains or molecules past one another.", "The remaining notes are on the crystal's structure and ground state.", "The crystal lies 12 meV per atom above another structure of this formula, one built by analogy with a form of TiI₄, in space group C2/c."]}, "run_times": {"this_property": ["r²SCAN+rVV10 single point, 33 runs (20 atoms, 16 k-points): 38 to 48 s each on 4 vCPUs (Intel Xeon), summing to 25 min.", "r²SCAN+rVV10 single point, 106 runs (40 atoms): from 8 s (8 k-points) to 31 s (2×2×2 k-mesh) on 16 vCPUs, summing to 22 min.", "r²SCAN DFPT permittivity and Born charges with their ground state (20 atoms, 18 k-points, further k-points of its own for the field's response): 25 s on 16 vCPUs (Intel Xeon).", "phonopy, phonon spectrum and thermal properties from given force constants (20 atoms): 4 s on 4 vCPUs (AMD EPYC).", "phonopy, phonon density of states from given force constants (20 atoms): 2 s on 4 vCPUs (AMD EPYC).", "phonopy, phonon dispersion from given force constants (20 atoms): 1 s on 4 vCPUs (AMD EPYC).", "Together these used 7.6 vCPU-hours."]}}